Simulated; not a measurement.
{"formula": "Na3POS3", "space_group": "Cmc2_1", "property": "electronic permittivity and Born charges", "method": {"name": "HSE06 perturbation theory, with the ions held, on the structure from r²SCAN", "program": "dft", "known_error": "In our tests of HSE06 on 19 crystals without moments, the electronic permittivity was typically 2% from the measured one, and at worst 35% too low."}, "notes": ["The indices and the reflectance, at normal incidence, hold well below the gap and above the vibrations, and the polarisability is by Clausius and Mossotti's relation. A single permittivity is a mean over directions, and the single index and the reflectance follow from the mean electronic permittivity. The principal indices are listed lowest first, and the birefringence is their spread.", "Tensors have x along a and y in the plane of a and b, and a Born tensor is that of the atom at its site's listed position, with a row for each direction of the field. An element's sites are numbered in the structure's order.", "The structure's stability wasn't tested in HSE06.", "The remaining notes are on the crystal's structure and ground state.", "The gap in r²SCAN is typically 20 to 30% too narrow, by our tests."], "caution": "Some of these results are doubtful; see the notes after them.", "values": {"electronic_permittivity": 3.23, "refractive_index": 1.8, "principal_refractive_indices": [1.696, 1.837, 1.853], "birefringence": 0.157, "reflectance_below_the_gap": 0.081, "electronic_polarisability_Å3_per_formula_unit": 16.5, "electronic_permittivity_tensor": [[3.43, 0, 0], [0, 3.37, 0], [0, 0, 2.88]], "born_charges_e": [{"site": "Na1", "mean": 1.25, "tensor": [[1.35, 0, 0], [0, 1.17, 0.01], [0, 0.1, 1.25]]}, {"site": "Na2", "mean": 1.11, "tensor": [[1.04, -0.24, -0.03], [-0.12, 1.12, 0.01], [-0.13, -0.06, 1.17]]}, {"site": "P", "mean": 2.77, "tensor": [[3.29, 0, 0], [0, 3.11, 0.09], [0, 0.16, 1.92]]}, {"site": "O", "mean": -1.72, "tensor": [[-1.43, 0, 0], [0, -1.26, 0.15], [0, 0.05, -2.47]]}, {"site": "S1", "mean": -1.6, "tensor": [[-1.26, 0, 0], [0, -2.52, 0.15], [0, 0.11, -1.01]]}, {"site": "S2", "mean": -1.47, "tensor": [[-2.01, -0.47, -0.28], [-0.57, -1.37, -0.19], [-0.24, -0.16, -1.01]]}]}, "structure": {"cell": {"a": 9.51, "b": 11.568, "c": 5.89}, "sites": [["Na", "4a", 0, 0.1293, 0], ["Na", "8b", 0.202, 0.3825, 0.0459], ["P", "4a", 0, 0.2942, 0.4355], ["O", "4a", 0, 0.3033, 0.1765], ["S", "4a", 0, 0.1199, 0.5208], ["S", "8b", 0.1792, 0.3674, 0.5626]], "relaxed_in": "r²SCAN", "starting_structure": "a measured one from the Crystallography Open Database"}, "ground_state": {"method": "r²SCAN", "program": "dft", "energy_above_hull_meV_per_atom": 0, "magnetic_order": "none"}, "notes_on_the_results": {"notes": ["Those differ slightly, which adds to the error of any difference between the runs, and can by itself fail a check.", "The field's k-mesh was a little too coarse. So HSE06's response is corrected by two thirds of the change that r²SCAN shows from that mesh to a converged one, since HSE06's electronic permittivity changed by about that share in our tests. Uncorrected, the mean electronic permittivity is 3.17."]}, "run_times": {"this_property": ["HSE06 single point (16 atoms, 8 k-points): 9 s on 16 vCPUs (AMD EPYC).", "HSE06 DFPT permittivity and Born charges with their ground state (16 atoms, 8 k-points): 6.7 min on 16 vCPUs (AMD EPYC).", "r²SCAN DFPT permittivity and Born charges with their ground state (16 atoms, 8 k-points): 90 s on 4 vCPUs (Intel Xeon).", "r²SCAN DFPT permittivity and Born charges with their ground state (16 atoms, 32 k-points, further k-points of its own for the field's response): 17 s on 16 vCPUs (AMD EPYC).", "Together these used 2.0 vCPU-hours."]}}